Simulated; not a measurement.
{"formula": "GdNiAl4", "space_group": "Cmcm", "property": "relaxed structure and formation energy", "method": {"name": "r²SCAN", "program": "dft", "known_error": "On alloys and other crystals with few anions or none in our tests, it missed measured formation enthalpies by 0.05 eV per atom and volumes by 1.5% on average. Its competing phases and elements may have used one too. Put on one zero, their energies agreed within 0.13 meV per atom in nine of ten, but about one magnetic run in fifty ended in another state."}, "notes": ["A learned potential took the relaxation's first steps, and DFT finished it. No distortion of lower symmetry was looked for, except any that an order of spins or orbitals brings, so the crystal may be unstable against one.", "The hull is built from a list of measured and predicted phases of these elements, in the same method. Most of those were relaxed by a learned potential and then loosely by DFT, which in a few left the potential's cell as it was.", "In our tests the cohesive energies of 22 transition metals missed by 0.4 eV per atom on average, and a compound carries its elements' errors in proportion.", "The states at the Fermi level are averaged over about 0.1 eV.", "A label such as Al1 counts that element's sites, in the structure's order.", "The formation energy is relative to ferromagnetic hcp Gd, ferromagnetic fcc Ni and fcc Al.", "Our list of phases has no other structure of this formula, so none was compared.", "r²SCAN can choose the wrong magnetic order in a metal."], "values": {"formation_energy_eV_per_atom": -0.57, "energy_above_hull_meV_per_atom": 0, "cohesive_energy_eV_per_atom": 4.41, "band_gap_eV": 0.0, "states_at_fermi_level_per_eV_per_atom": 0.32, "unenhanced_sommerfeld_coefficient_mJ_per_K2_per_mol_of_atoms": 0.76, "density_g_per_cm3": 5.22, "volume_Å3_per_atom": 17.19, "magnetic_order": "antiferromagnetic", "kind_of_order_is_decided_in_this_method": true, "net_moment_μB_per_formula_unit": 0.0, "dimensions_of_bonding": 3, "is_polar": false, "nearest_neighbours_Å": {"Ni–Al": 2.29, "Al–Al": 2.59, "Gd–Al": 3.0}, "neighbours": {"Gd": "13 Al at 3.00 to 3.34 Å and 2 Ni at 3.18 Å", "Ni": "7 Al (1 at 2.29, 2 at 2.38 and 4 at 2.47 Å) and 2 Gd at 3.18 Å", "Al1": "8 Al (4 at 2.88, 2 at 2.96 and 2 at 3.28 Å) and 4 Gd at 3.17 Å [cuboctahedron]", "Al2": "1 Ni at 2.29 Å, 8 Al (4 at 2.88 and 4 at 2.97 Å) and 3 Gd (1 at 3.00 and 2 at 3.34 Å) [distorted cuboctahedron]", "Al3": "3 Ni (1 at 2.38 and 2 at 2.47 Å), 6 Al at 2.59 to 2.97 Å and 3 Gd (2 at 3.07 and 1 at 3.26 Å)"}, "shortest_distances_of_other_pairs_Å": {"Ni–Ni": 3.93}, "lowest_mixture_of_other_formulas": [{"formula": "GdNi3Al9", "space_group": "R32", "share_of_atoms": 0.433, "formation_energy_eV_per_atom": -0.543, "structure_is_from": "the Materials Project"}, {"formula": "GdAl2", "space_group": "Fd-3m", "share_of_atoms": 0.4, "formation_energy_eV_per_atom": -0.568, "structure_is_from": "the Materials Project"}, {"formula": "Ni2Al3", "space_group": "P-3m1", "share_of_atoms": 0.167, "formation_energy_eV_per_atom": -0.64, "structure_is_from": "the Materials Project"}], "energy_above_that_mixture_meV_per_atom": -1}, "structure": {"cell": {"a": 4.06, "b": 15.464, "c": 6.569}, "sites": [["Gd", "4c", 0, 0.3837, 0.25], ["Ni", "4c", 0, 0.7259, 0.25], ["Al", "4a", 0, 0, 0], ["Al", "4c", 0, 0.5779, 0.25], ["Al", "8f", 0, 0.1903, 0.053]], "relaxed_in": "r²SCAN", "before_relaxation": {"source": "a calculated one from the Materials Project", "space_group": "Cmcm", "cell": {"a": 4.064, "b": 15.458, "c": 6.558}, "sites": [["Gd", "4c", 0, 0.3836, 0.25], ["Ni", "4c", 0, 0.7259, 0.25], ["Al", "4a", 0, 0, 0], ["Al", "4c", 0, 0.5776, 0.25], ["Al", "8f", 0, 0.1901, 0.053]]}}, "measured": ["The measured Néel temperature of its Gd atoms is 24.7 K, by magnetisation and specific heat (Stewart et al., Journal of Magnetism and Magnetic Materials, 2005)."], "notes_on_the_results": {"notes": ["The relaxed crystal is itself among the listed phases, one from the Materials Project, and the Materials Project or the COD lists a sample in its space group."]}, "run_times": {"relaxation_and_ground_state": ["r²SCAN single point (12 atoms, 48 k-points, spin-polarised): 16 s on 4 vCPUs (AMD EPYC).", "r²SCAN single point, 12 runs (spin-polarised): from 7 s (12 atoms, 240 k-points, light settings) to 24 s (24 atoms, 240 k-points) on 16 vCPUs (AMD EPYC), summing to 3.2 min.", "r²SCAN relaxation, 3 runs (spin-polarised): from 15 s (12 atoms, 200 k-points, 5 steps) to 41 s (24 atoms, 240 k-points, 4 steps) on 16 vCPUs (AMD EPYC), summing to 76 s.", "r²SCAN single point with band energies (24 atoms, 240 k-points, bands at 126 k-points, spin-polarised): 51 s on 16 vCPUs (AMD EPYC).", "Together these used 86 vCPU-minutes."]}}